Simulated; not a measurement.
{"step": "Hf(N(CH3)2)3(NH)* → Hf(N(CH3)2)3N* + H*", "face": "HfN(100)", "about": "Part of a network of reactions for the thermal atomic layer deposition of HfN on itself. The slab was cut from the crystal at rev-vdW-DF2's lattice (a = 4.529 Å), and is 6.9 Å thick, with its lowest 50% of atoms held and Hf and N outermost. In rev-vdW-DF2 it had the lowest surface energy of 6 endings with the film's own formula, of 6 low-index faces that aren't polar, each in its smallest cell. In rev-vdW-DF2's tests of this slab with Cl, CO and an adatom, a finer k-mesh than the energies' moved an energy of adsorption by up to 0.02 eV (1.1%), a wider cell (where the site was the same) by 0.01 eV (0.6%), and more held layers by 0.07 eV (3.0%), where the percentages are of those energies' mean size. Its low work function can bring the program's warning of density in the vacuum, but 7.5 Å more vacuum moved the energies of NH₃, NH₂ and Br by at most 0.001 eV (0.1% of their binding). Vibrations are taken on a rigid slab, so by the reduced mass the stretch of a bond to one of its N, other than H's, can be a quarter or more too low.", "method": "Plane-wave PAW DFT in our DFT code. rev-vdW-DF2 made the structures and vibrations, from starts that learned potentials proposed, and r²SCAN+rVV10, optB88-vdW and RPBE are single points on those structures. optB88-vdW is close kin to rev-vdW-DF2, so their agreement shows little, and RPBE has no dispersion, so it binds large fragments too weakly. A star marks what is adsorbed. Each fragment is alone in its cell on a clean face, where a film that grows is crowded and rough. Energies are electronic, with no zero-point energy unless they say so. The slab is Hf60N60, with its lowest 60 atoms held, in a cell of 1.54 nm² by 27.5 Å, with a dipole correction. Its k-mesh is 2×2 shifted for structures and 3×3 shifted for energies, which are extrapolated from a Gaussian smearing of 0.2 eV. Each energy had a search for lower electronic states. rev-vdW-DF2's also tested for a magnet, and the other methods have spin only where it found one. Wavenumbers are with the slab held still, so by the reduced mass the stretch of a bond to one of its atoms is too low, by up to about half where that atom is much the lighter. Reactants and products are each at their lowest found, and apart, from runs that aren't among those timed here. Atoms count as bonded within 1.22 times the sum of their covalent radii plus 0.1 Å, and hollows of different stacking aren't told apart.", "search": "The learned potential PET-MAD began 18 scans and 40 guesses with the bonds half made, and refined the lowest, which it also tried at 24 other places. Another learned potential climbed from 32 copies of the lowest tops. DFT tried 3 of the lowest paths, and a lower one may exist. Moves between sites and conformers are taken to be faster than the step. One calculator jumped between all these structures, which is the likely cause of any warning on its trajectory's energy.", "known_errors": ["Against 15 barriers of small molecules on Ru, Rh, Ir and NiAl, derived from measurements (three are those of functionals that match molecular beams, one of them RPBE), the mean absolute error was 0.41 eV (46% of the mean size) in rev-vdW-DF2, 0.50 (55%) in r²SCAN+rVV10, 0.35 (39%) in optB88-vdW and 0.16 (18%) in RPBE. On average rev-vdW-DF2 put the 7 from the gas 0.56 eV (77%) too low, the 5 splittings on the surface 0.29 eV (31%) too low and the 3 recombinations 0.28 eV (22%) too high. In rev-vdW-DF2, 29 differences between them of over 0.2 eV (0.87 on average) were 58% off, and 86% had the right sign. So rev-vdW-DF2 missed our pass mark (0.2 eV and 25%, with differences under 50% off and 85% right in sign). RPBE met it. Trends between faces are barely tested. No measured case had a halogen, a precursor or a large ligand, or was on Mo or a silicide.", "In all 26 whole reactions that were checked against tabulated enthalpies (of metal halides, carbonyls and RuO₄), all four methods put the way from the gaseous precursor to the film too far uphill, by a mean 1.6 to 1.9 eV a molecule (47% to 57% of the mean size). Their spread doesn't show this error, and how it's shared among the steps is unknown.", "A random 162 steps were searched again on PET-MAD alone, about three times as hard and from another seed. In rev-vdW-DF2 its top was over 0.1 eV lower (about 14% of a typical barrier) in 24, and that much higher in 11. Only 10 of the lower ones were converged saddles that lead to the products, and those were at most 0.5 eV lower.", "As a test of the program alone, VASP made r²SCAN+rVV10 single points on the same structures for 1099 steps of smaller fragments without spin. Its barriers differed from our DFT code's by a mean 0.004 eV (0.6% of their mean size), and by at most 0.03."], "outcome": "The top is a saddle that was converged on DFT's forces, with a negative curvature along its mode. DFT relaxations from its two sides gave the structures before and after it. Those could stop at 0.05 eV/Å, so either may be a shelf and no true minimum.", "top_above_the_reactants_eV": {"rev-vdW-DF2": 1.6, "r²SCAN+rVV10": 1.64, "optB88-vdW": 1.6, "RPBE": 1.63, "range": "0.04 eV, 2% of their mean size (0.04 eV without RPBE)"}, "reaction_energy_eV": {"rev-vdW-DF2": 0.21, "r²SCAN+rVV10": 0.02, "optB88-vdW": 0.08, "RPBE": 0.02, "range": "0.19 eV, of values near zero (0.19 eV without RPBE)", "signs": "too near zero to tell"}, "rates": {"about": "By transition-state theory, at kT/h over the highest in free energy of the top and the two sides, with no tunnelling, diffusion or count of equivalent paths. Where two fragments meet, a constant is per site, and is to be multiplied by both coverages. The adsorbate's atoms vibrate harmonically on a rigid slab, with imaginary modes and those under 50 cm⁻¹ raised to that, which understates the entropy of what is loosely bound.", "°C": [200, 300, 400], "forward": {"rev-vdW-DF2_zero_point_change_to_the_top_eV": -0.13, "rev-vdW-DF2_prefactor_over_the_top_at_300_°C_per_s": "2.4e+12", "log10_rate_constant_per_s": {"rev-vdW-DF2": [-3.4, -0.6, 1.3], "r²SCAN+rVV10": [-3.7, -0.9, 1.1], "optB88-vdW": [-3.3, -0.5, 1.4], "RPBE": [-3.6, -0.8, 1.2], "range": [0.4, 0.4, 0.3], "range_without_RPBE": [0.4, 0.4, 0.3]}}, "backward": {"rev-vdW-DF2_zero_point_change_to_the_top_eV": -0.03, "rev-vdW-DF2_prefactor_over_the_top_at_300_°C_per_s": "4.1e+12", "log10_rate_constant_per_s": {"rev-vdW-DF2": [-1.9, 0.6, 2.4], "r²SCAN+rVV10": [-4.4, -1.4, 0.7], "optB88-vdW": [-3.3, -0.5, 1.5], "RPBE": [-4.2, -1.2, 0.8], "range": [2.5, 2.0, 1.7], "range_without_RPBE": [2.5, 2.0, 1.7]}}}, "in_rev-vdW-DF2": {"apart": {"Hf(N(CH3)2)3(NH)*": "Hf to 4 Hf and 1 N; N to 1 Hf (×3)", "Hf(N(CH3)2)3N*": "Hf to 4 Hf and 1 N; N to 1 Hf (×3)", "H*": "H to 1 Hf"}, "along_the_path": {"before": {"eV_against_the_top_on_the_structures_mesh": -1.6, "parting_N29–H30_Å": 1.02, "bonded": "Hf to 4 Hf and 1 N; N to 1 Hf (×3)"}, "top": {"eV_against_the_top_on_the_structures_mesh": 0.0, "parting_N29–H30_Å": 1.53, "bonded": "Hf to 4 Hf and 1 N; N to 1 Hf (×3); H to 1 Hf"}, "after": {"eV_against_the_top_on_the_structures_mesh": -1.3, "parting_N29–H30_Å": 3.54, "bonded": "Hf to 4 Hf and 1 N; N to 1 Hf (×3); H to 1 Hf"}}, "at_the_top": {"bonds_to_the_slab_Å": {"Hf1–N(s)": [2.37], "Hf1–Hf(s)": [3.09, 3.32, 3.35, 3.6], "N6–Hf(s)": [2.25], "N15–Hf(s)": [2.24], "N29–Hf(s)": [2.04], "H30–Hf(s)": [2.02]}, "own_bonds_Å": {"Hf1–N6": 2.32, "C2–N6": 1.47, "N6–C7": 1.47, "Hf1–N15": 2.33, "C11–N15": 1.46, "N15–C16": 1.47, "Hf1–N24": 2.08, "C20–N24": 1.45, "N24–C25": 1.45, "Hf1–N29": 1.93}, "bader_charge_e": -1.37, "bader_charges_e": {"Hf1": 2.09, "C2": 0.29, "N6": -1.22, "C7": 0.31, "C11": 0.32, "N15": -1.21, "C16": 0.29, "C20": 0.34, "N24": -1.16, "C25": 0.34, "N29": -1.31}, "work_function_eV": {"clean": 2.87, "with_it": 3.22}, "d_band_centre_of_the_bonded_atoms_when_clean_eV": 1.44, "largest_move_of_a_slab_atom_Å": 0.36, "wavenumbers_cm-1": "1369i 44 63 75 82 91 94 106 117 152 164 171 177 184 216 233 242 246 255 261 270 273 274 284 301 305 321 402 430 488 488 502 543 654 831 899 905 947 1026 1027 1047 1063 1063 1066 1093 1096 1110 1111 1118 1139 1162 1199 1200 1228 1365 1366 1387 1391 1393 1404 1409 1410 1416 1426 1428 1431 1432 1435 1444 1445 1446 1461 2722 2750 2784 2798 2824 2834 2846 2856 2900 2902 2906 2912 2934 2980 2985 2991 3006 3018", "structure_Å": "Hf1 0.00 0.00 2.42; C2 0.76 3.01 2.90; H3 1.36 3.93 2.71; H4 0.70 2.88 3.99; H5 -0.25 3.15 2.51; N6 1.40 1.84 2.26; C7 2.71 1.65 2.90; H8 3.41 2.49 2.65; H9 3.18 0.72 2.56; H10 2.62 1.63 4.00; C11 -0.11 -3.18 2.87; H12 0.94 -3.11 2.55; H13 -0.15 -3.11 3.97; H14 -0.48 -4.20 2.60; N15 -0.92 -2.14 2.25; C16 -2.26 -2.18 2.86; H17 -2.20 -2.04 3.96; H18 -2.90 -1.39 2.46; H19 -2.73 -3.18 2.69; C20 1.49 -0.87 5.01; H21 1.22 -1.75 5.63; H22 2.16 -1.23 4.20; H23 2.09 -0.20 5.66; N24 0.33 -0.20 4.47; C25 -0.55 0.27 5.53; H26 -0.03 0.98 6.20; H27 -1.43 0.77 5.10; H28 -0.90 -0.57 6.17; N29 -1.69 0.92 2.23; H30 -3.11 0.67 1.71; Hf(s) -1.84 1.08 0.20; Hf(s) -0.94 -2.07 0.01; Hf(s) 2.23 -1.29 -0.09; Hf(s) 1.40 1.87 0.01; N(s) 0.21 -0.09 0.07"}}, "notes": ["Whatever has over nine atoms other than H is in a wider cell than the rest. Each energy is taken against its own cell's clean slab."], "run_times": ["a search for a fragment's poses with the learned potential PET-MAD (150 atoms): 1,270 s on 16 vCPUs (Intel Xeon).", "a search for a step's saddles with the learned potential PET-MAD (150 atoms): 1,058 s on 16 vCPUs (AMD EPYC).", "rev-vdW-DF2 search for a saddle and its ends in our DFT code, with the learned potential PET-MAD choosing the steps, 2 runs (150 atoms): 1,876 to 3,658 s each on 16 vCPUs (AMD EPYC, Intel Xeon).", "rev-vdW-DF2 relaxation of a slab in our DFT code (120 atoms): 125 s on 16 vCPUs (AMD EPYC).", "a run of our DFT code that needed more memory, 2 runs (120 to 150 atoms): 231 to 345 s each on 16 vCPUs (AMD EPYC).", "rev-vdW-DF2 single point on a slab in our DFT code, with a search for lower electronic states, 2 runs (120 to 150 atoms): 844 to 1,102 s each on 32 vCPUs (Intel Xeon).", "r²SCAN+rVV10 single point on a slab in our DFT code, with a search for lower electronic states, 2 runs (120 to 150 atoms): 994 to 1,304 s each on 16 vCPUs (Intel Xeon).", "optB88-vdW single point on a slab in our DFT code, with a search for lower electronic states, 2 runs (120 to 150 atoms): 323 to 556 s each on 16 vCPUs (Intel Xeon).", "RPBE single point on a slab in our DFT code, with a search for lower electronic states, 2 runs (120 to 150 atoms): 198 to 226 s each on 16 vCPUs (Intel Xeon).", "rev-vdW-DF2 single point on a slab in our DFT code, with a search for lower electronic states (120 atoms): 122 s on 16 vCPUs (AMD EPYC).", "searches for saddles and their ends with a learned potential, and not DFT (150 atoms): 17 s on one shared H100.", "rev-vdW-DF2 force constants of an adsorbate by finite differences in our DFT code, 5 runs (150 atoms): 1,938 to 2,441 s each on 16 vCPUs (AMD EPYC, Intel Xeon)."]}